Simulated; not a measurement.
{"formula": "Ti8Al4CO3", "space_group": "P-3m1", "property": "electric field gradients and quadrupole couplings", "method": {"name": "r²SCAN", "program": "dft", "known_error": "In our tests on 74 crystals, 83 quadrupole couplings of various elements lay typically 10% from the measured ones, and within 25% four times in five, though small ones can be far off."}, "notes": ["The gradients are for atoms at rest. Vzz is the tensor's principal value of largest size. A coupling is the size of eQVzz/h, for the isotope's tabulated quadrupole moment Q (Stone, IAEA, INDC(NDS)-0833, 2021). A site's number counts its element's sites in the structure's order."], "values": {"sites": {"Ti1": {"Vzz_1e21_V_per_m2": 3.0, "asymmetry": 0.0, "isotope": "49Ti", "quadrupole_coupling_size_MHz": 17.9, "highest_NQR_line_MHz": 3.84}, "Ti2": {"Vzz_1e21_V_per_m2": 0.59, "asymmetry": 0.0, "isotope": "49Ti", "quadrupole_coupling_size_MHz": 3.51, "highest_NQR_line_MHz": 0.752}, "Ti3": {"Vzz_1e21_V_per_m2": 1.0, "asymmetry": 0.0, "isotope": "49Ti", "quadrupole_coupling_size_MHz": 5.99, "highest_NQR_line_MHz": 1.28}, "Ti4": {"Vzz_1e21_V_per_m2": 0.9, "asymmetry": 0.0, "isotope": "49Ti", "quadrupole_coupling_size_MHz": 5.35, "highest_NQR_line_MHz": 1.15}, "Al1": {"Vzz_1e21_V_per_m2": -3.87, "asymmetry": 0.0, "Vzz_axis": "along c", "isotope": "27Al", "quadrupole_coupling_size_MHz": 13.7, "highest_NQR_line_MHz": 4.12}, "Al2": {"Vzz_1e21_V_per_m2": -3.95, "asymmetry": 0.0, "Vzz_axis": "along c", "isotope": "27Al", "quadrupole_coupling_size_MHz": 14.0, "highest_NQR_line_MHz": 4.21}, "C": {"Vzz_1e21_V_per_m2": 0.43, "asymmetry": 0.0}, "O1": {"Vzz_1e21_V_per_m2": -0.82, "asymmetry": 0.0, "isotope": "17O", "quadrupole_coupling_size_MHz": 0.506, "highest_NQR_line_MHz": 0.152}, "O2": {"Vzz_1e21_V_per_m2": -0.76, "asymmetry": 0.0, "isotope": "17O", "quadrupole_coupling_size_MHz": 0.47, "highest_NQR_line_MHz": 0.141}}}, "structure": {"cell": {"a": 2.949, "c": 27.817}, "sites": [["Ti", "2d", "1/3", "2/3", 0.0424], ["Ti", "2d", "1/3", "2/3", 0.2039], ["Ti", "2d", "1/3", "2/3", 0.5464], ["Ti", "2d", "1/3", "2/3", 0.7039], ["Al", "2d", "1/3", "2/3", 0.3749], ["Al", "2d", "1/3", "2/3", 0.8747], ["C", "1a", 0, 0, 0], ["O", "1b", 0, 0, 0.5], ["O", "2c", 0, 0, 0.2499]], "relaxed_in": "r²SCAN", "starting_structure": "a calculated one, made by putting other elements into a structure from the Materials Project or the Crystallography Open Database and relaxing it with the learned potential PET-OMat"}, "ground_state": {"method": "r²SCAN", "program": "dft", "energy_above_hull_meV_per_atom": 73, "magnetic_order": "none"}, "notes_on_the_results": {"notes": ["By Löwdin's projections, Al1's p orbital along the axis of Vzz holds 1.04 electrons, and the two across it 0.70 each on average; Al2's p orbital along the axis of Vzz holds 1.05 electrons, and the two across it 0.70 each on average. These counts move charge from anions to cations, so they compare only between sites with like neighbours, and to about 0.03 electron. In our tests such counts followed large changes of a gradient, but not always those of about 10%.", "At Ti1, Ti2, Ti3, Ti4, C, O1 and O2, a coarser mesh of k-points may change the gradient by up to a quarter, or by 0.04 × 10²¹ V/m² where it is small."]}, "run_times": {"this_property": ["r²SCAN single point with electric field gradients, 2 runs (16 atoms): 8 s (576 k-points) and 17 s (1,089 k-points) on 16 vCPUs (AMD EPYC).", "r²SCAN single point (16 atoms, 576 k-points): 13 s on 16 vCPUs (AMD EPYC).", "Together these used 10 vCPU-minutes."]}}